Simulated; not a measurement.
{"property": "core-level binding energies and their shifts (XPS)", "surface": "bare InAs(110)", "species": "The face's own top atoms, with nothing added.", "structure_from": "r²SCAN+rVV10 in our DFT code relaxed it.", "series": ["Core levels of the bare (110) faces of zinc-blende semiconductors, changing the compound"], "slab": "The slab was cut from the bulk crystal, with 5 atomic layers and a bare, relaxed back. The lowest 2 are held. Here its cell has 30 In and 30 As in all, on 1.57 nm².", "definition": "A binding energy is the energy that takes one electron out of that atom's core shell, with the other electrons relaxed and the nuclei held, as in the main line of an X-ray photoelectron spectrum (XPS). It counts from the clean face's vacuum level, with the substrate's own lines held where they are on the clean face, as spectra are aligned in practice. A measured spectrum counts from the sample's Fermi level, and so lies several eV lower, so it's the distances between the lines here, the substrate's included, that compare with one. A shift is this line less the other, so that a positive one is a higher binding energy. Its initial-state part is the change in the depth of the shell's Kohn–Sham level without a hole, and its final-state part is the rest, which is negative where the hole is better screened. Satellites, multiplets and vibrations are left out.", "method": "Plane-wave PAW DFT in VASP 6.6.1, in r²SCAN, HSE06 and PBEsol, all on that one structure, with a cutoff of 450 eV, real-space projectors, Gaussian smearing of 0.05 eV, a shifted 2×2 mesh, and the Coulomb kernel cut off across the vacuum. The PAW files are In_d and As_GW. Each energy is the difference of two self-consistent total energies, with and without the hole (ΔSCF). The hole is spherical and has no spin, and the rest of the core is frozen. The runs have no spin. The electron leaves the slab. Our own classical correction turns the thin slab, with a hole in every cell, into a thick solid with one hole. It treats the hole as a charge in a layered dielectric (after Komsa and Pasquarello, Phys. Rev. Lett. 110, 095505, 2013), whose permittivity is the slab's own answer to a field in r²SCAN. With a hole the bands' fillings are held, with few or no empty bands, so VASP's warnings of too few bands and of their order are expected. The energy is minimised until a step gains under 3 meV, or for at most 16 steps (twice, if those still gain over 30), in PBEsol from the ground state's orbitals, and then in each other functional from the last one's. That aims at the state which grows out of the ground state, though where the hole pulls an empty level down, electrons can drift into it. HSE06 took one point of that mesh, plus r²SCAN's change from there to the whole mesh. Charges are Bader's, from critic2, and count the hole's own. They're only a rough guide to a shift, since a hole makes its atom's basin swell, and the border between two atoms of one element moves easily. A bond here is a distance within about 0.4 Å of the sum of two covalent radii.", "scale": "The calculation gives only differences, so each functional is made to match one measured line of each element, which no shift depends on: As 3d5/2 at 41.7 eV from the Fermi level in arsenic (as given by the X-Ray Data Booklet), with HSE06 made to match r²SCAN on AsH3 gas instead; In 3d5/2 at 443.9 eV from the Fermi level in indium (as given by the X-Ray Data Booklet), with HSE06 made to match r²SCAN on InMe3 gas instead. ", "known_errors": "Our lab check was on bare and ended faces of Si, Ge, diamond and SiC, small organic molecules on Si and Ge, and bare III–V faces. r²SCAN missed 31 measured shifts between two lines of one element in one sample by 0.12 eV on average, or 25% of their mean size (HSE06 by 0.12 eV and PBEsol by 0.14 eV), and by 0.6 at most, and had the right sign in 24 of the 25 of 0.2 eV or more. It missed 6 distances between lines of unlike elements by 0.17 eV on average, or 0.06% (HSE06 by 0.16 eV and PBEsol by 0.24 eV), and by 0.3 at most. In a change of those from one species or surface to another it missed by 0.23 eV, or 25% of the changes' mean size. That met our own marks. The scale of As and In is set in a metallic crystal, and carries over to other materials less well. On such scales r²SCAN's binding energies of gases were off from measurements by -0.1 to +0.1 eV for Sn, -1.2 to -0.3 eV for Ti, -1.1 to -0.3 eV for Cr, +0.3 to +0.4 eV for Fe and +0.2 to +0.9 eV for Co (at most 0.3%), and no other element was tested. A distance between such a line and another element's has that error too, and shifts between like compounds should be surer. On the molecules by which we chose the PAW files, r²SCAN's shifts differed on average from those of all-electron PySCF, whose whole core relaxes, by 0.07 eV for As (3%; 3 molecules; 0.03 eV in the final-state part alone) and 0.04 eV for In (2%; 3 molecules; 0.08 eV in the final-state part alone). In tests on a few insulators and semiconductors, a line moved by 0.03 eV on average and 0.16 at most with the holes twice as far apart, at the same coverage (21 holes, in PBEsol); by 0.03 eV on average and 0.10 at most with a thicker slab (9 holes, in PBEsol); by 0.01 eV on average and 0.08 at most with a finer k-mesh (15 holes, in PBEsol); by 0.03 eV on average and 0.13 at most with a cutoff of 600 eV and exact projectors (9 holes, in r²SCAN). Between our thin slabs of one compound, the distance of the substrate's own lines from each other varies by up to about 0.4 eV (0.7 in SrTiO₃). A line also depends on its structure: bonds 0.02 Å shorter moved one molecule's Hf 4f by 0.22 eV.", "substrate": {"about": "Its own lines are of a hole on one atom near the clean slab's middle, which is only 5 Å under its outermost atoms, moved by their initial-state shifts to the mean of that element's atoms there.", "binding_energy_eV": {"In 3d5/2": {"r²SCAN": 449.02, "HSE06": 448.98, "PBEsol": 448.92}, "As 3d5/2": {"r²SCAN": 45.34, "HSE06": 45.39, "PBEsol": 45.45}}, "electronic_permittivity_in_the_slab's_middle_in_r²SCAN": 12.8}, "lines": [{"line": "As 3d5/2", "atom": "As1", "which_is": "As bonded to 3 In", "atoms_like_it_with_itself": 6, "bond_lengths_ang": {"In": [2.61, 2.61, 2.66]}, "height_over_the_clean_face's_outermost_heavy_atom_ang": 0.0, "binding_energy_eV": {"r²SCAN": 45.21, "HSE06": 45.25, "PBEsol": 45.33}, "shifts": [{"from": "the substrate's own line", "eV": {"r²SCAN": -0.13, "HSE06": -0.14, "PBEsol": -0.12}, "initial-state_part_in_r²SCAN_eV": -0.2, "final-state_part_in_r²SCAN_eV": 0.07}], "in_r²SCAN": {"bader_charge_without_and_with_the_hole_e": [-0.66, -0.71], "correction_for_the_hole's_images_already_included_eV": 1.82}}, {"line": "In 3d5/2", "atom": "In2", "which_is": "In bonded to 3 As", "atoms_like_it_with_itself": 6, "bond_lengths_ang": {"As": [2.61, 2.61, 2.61]}, "height_over_the_clean_face's_outermost_heavy_atom_ang": -0.7, "binding_energy_eV": {"r²SCAN": 449.32, "HSE06": 449.32, "PBEsol": 449.2}, "shifts": [{"from": "the substrate's own line", "eV": {"r²SCAN": 0.3, "HSE06": 0.34, "PBEsol": 0.29}, "initial-state_part_in_r²SCAN_eV": 0.17, "final-state_part_in_r²SCAN_eV": 0.13}], "in_r²SCAN": {"bader_charge_without_and_with_the_hole_e": [0.72, 0.77], "correction_for_the_hole's_images_already_included_eV": 1.81}}], "agreement_of_the_functionals": {"shifts_whose_sign_they_agree_on": 2, "shifts_whose_sign_they_disagree_on": 0, "their_mean_span": "0.03 eV, or 16% of the shifts' mean size"}, "structure": {"about": "In Å, with z along the outward normal. The atoms with lines are numbered, and the slab's nearest atoms follow.", "cell_ang": [[12.903, 0.0, 0.0], [0.0, 12.165, 0.0], [0.0, 0.0, 20.0]], "atoms": ["As1 0.00 0.00 0.00", "In2 6.45 -7.36 -0.72", "As 6.45 -9.35 -2.41", "In 2.15 -1.29 -0.72", "In -2.15 -1.29 -0.72", "As 4.30 -6.08 0.00", "As 8.60 -6.08 0.00", "In 0.00 1.28 -2.33"]}, "run_times": ["the ground state of a slab in VASP, in PBEsol and then r²SCAN, with its answer to a field (60 atoms): 850 s on 16 vCPUs (AMD EPYC).", "the ground state of a slab in VASP, in PBEsol and then r²SCAN and then HSE06 (60 atoms): 1,505 s on 16 vCPUs (Intel Xeon).", "a core hole of a slab in VASP, in PBEsol and then r²SCAN, 4 runs (60 atoms): 363 to 390 s each on 16 vCPUs (AMD EPYC, Intel Xeon).", "a core hole of a slab in VASP, in PBEsol and then r²SCAN and then HSE06, 4 runs (60 atoms): 1,190 to 1,369 s each on 16 vCPUs (AMD EPYC, Intel Xeon)."]}